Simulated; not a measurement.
{"formula": "Sc2Sb", "space_group": "I4/mmm", "property": "Mössbauer parameters", "of": {"nucleus": "121Sb"}, "method": {"name": "r²SCAN", "program": "dft", "known_error": "In our tests its isomer shifts missed 16 measured ones by 0.5 mm/s on average, and its quadrupole couplings missed 83 measured ones of various elements, three of them Sb's, by 10% in the median."}, "notes": ["The parameters are for atoms at rest. Velocities are for the γ ray of 37.13 keV. The coupling is eQVzz, for the ground level's tabulated quadrupole moment Q of −543 mb (Stone, IAEA, INDC(NDS)-0833, 2021).", "The hyperfine field rests on the calculated magnetic order, leaves out its orbital and dipolar parts, and isn't given as a value. At Sb in Pd₂MnSb it was 15% too large (Phys. Rev. C 13, OSTI 7362589).", "The isomer shift is against InSb, from the density at the nucleus by a straight line that is fitted to the measured shifts of 16 sites. In our tests that line put InSb itself at +0.47 mm/s, and not at zero. How well it ranks similar crystals hasn't been tested.", "Spin–orbit coupling is left out, which can move the gradients at and beside Sb. In our tests it moved some heavy elements' by next to nothing, and Bi's in Bi₂Se₃ by over half.", "The gradients are those of the magnetic state, whose order, uneven filling of the orbitals or slight distortion can give a site a gradient or an asymmetry that the structure's symmetry forbids.", "The remaining notes are on the crystal's structure and ground state.", "r²SCAN can give a metal moments that are too large, or that the real one lacks, and can choose the wrong order."], "caution": "The crystal's structure or ground state is in some doubt; see the notes after the results.", "structure": {"cell": {"a": 4.232, "c": 15.702}, "sites": [["Sc", "4c", 0, 0.5, 0], ["Sc", "4e", 0, 0, 0.1744], ["Sb", "4e", 0, 0, 0.3615]], "relaxed_in": "r²SCAN", "starting_structure": "a calculated one from the Alexandria database"}, "values": {"sites": {"Sb": {"isomer_shift_mm_per_s": 2.04, "quadrupole_coupling_mm_per_s": 0.35, "Vzz_1e21_V_per_m2": -0.79, "asymmetry": 0, "Vzz_axis": "along c (towards a neighbouring Sc)", "contact_hyperfine_field_T": null}}}, "ground_state": {"method": "r²SCAN", "program": "dft", "energy_above_hull_meV_per_atom": 33, "magnetic_order": "ferromagnetic"}, "notes_on_the_results": {"notes": ["At Sb the calculation gives a contact hyperfine field of −12.1 T, counted as positive along the crystal's net spin moment.", "By Löwdin's projections, Sb's valence shell holds 1.56 s and 4.12 p electrons, of which the p orbital along the axis of Vzz holds 1.38 electrons, and the two across it 1.37 each on average. These counts move charge from anions to cations, so they compare only between sites with like neighbours, and to about 0.03 electron. In our tests an imbalance of under 0.2 electron followed the gradient poorly. In a few test crystals an s electron was worth about −19 mm/s of shift, and a p electron +1.", "The remaining notes are on the crystal's structure and ground state.", "The crystal lies 33 meV per atom above another structure of this formula, a measured one (COD 8100587) in space group P4/nmm."]}, "run_times": {"this_property": ["r²SCAN single point with electric field gradients, 2 runs (6 atoms, spin-polarised): 28 s (1,600 k-points) and 35 s (3,087 k-points) on 16 vCPUs (AMD EPYC).", "r²SCAN single point (6 atoms, 784 k-points, spin-polarised): 66 s on 4 vCPUs (Intel Xeon).", "Together these used 21 vCPU-minutes."]}}